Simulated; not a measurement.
{"formula": "Cs2RbCdF6", "space_group": "Fm-3m", "property": "plasma frequency and Fermi velocity", "method": {"name": "r²SCAN", "program": "The DFT code and BoltzTraP2 26.3.1", "known_error": "In our tests on 28 metals, its plasma frequencies missed the measured ones by 13% in the median and were mostly too high, most of all in the magnets Fe and FeSn, at 1.7 and 2.6 times the measured."}, "notes": ["BoltzTraP2 interpolated the bands from 45 irreducible k-points. The sums over the Fermi surface are at 300 K, without spin–orbit coupling. The plasma frequency is Drude's, unscreened. All electrons are taken to have one mean free path λ, which isn't calculated. Correlations that make electrons heavier are left out.", "These are the figures of the magnetic order that is given, and can change much with that order.", "The remaining notes are on the crystal's structure and ground state.", "Without a U, r²SCAN can turn an insulating oxide or halide with moments into a metal.", "r²SCAN can give a metal moments that are too large, or that the real one lacks, and can choose the wrong order."], "caution": "The crystal's structure or ground state is in some doubt; see the notes after the results.", "values": {"plasma_frequency_eV": 1.21, "rms_fermi_velocity_1e5_m_per_s": 1.5, "resistivity_times_mean_free_path_1e-16_ohm_m2": 51.2, "spin_polarisation_of_current_percent": -100}, "structure": {"cell": {"a": 9.477}, "sites": [["Cs", "8c", 0.25, 0.25, 0.25], ["Rb", "4a", 0, 0, 0], ["Cd", "4b", 0.5, 0.5, 0.5], ["F", "24e", 0.2754, 0, 0]], "relaxed_in": "r²SCAN", "starting_structure": "a calculated one from the Alexandria database"}, "ground_state": {"method": "r²SCAN", "program": "dft", "energy_above_hull_meV_per_atom": 20, "magnetic_order": "ferromagnetic", "kind_of_order_is_decided_in_this_method": false}, "notes_on_the_results": {"notes": ["The mean plasma frequency is 0.00 eV for the majority spin and 1.21 eV for the minority spin, which add in squares. In these sums the two spins have 0.00 and 0.53 states per eV and atom. With one relaxation time, the current's spin polarisation is 100%, in favour of the minority spin.", "The remaining notes are on the crystal's structure and ground state.", "The magnetic order is undecided, since the lowest states are too close to rank with confidence.", "The Cd ions lie on a symmetry axis and, by a rough count from the net moment, may have their d level partly filled. Uniform strains that split it led to no clearly lower state, but no run started from a Jahn–Teller distortion that alternates from ion to ion. So r²SCAN could have missed a gap that needs such a distortion, or an order of the orbitals or charges."]}, "run_times": {"this_property": ["r²SCAN single point with band energies (10 atoms, 432 k-points, bands at 20 k-points, spin-polarised): 31 s on 4 vCPUs (Intel Xeon).", "r²SCAN single point with band energies, 2 runs (10 atoms, 432 k-points, spin-polarised): 12 s (bands at 45 k-points) and 27 s (bands at 320 k-points) on 16 vCPUs (Intel Xeon).", "BoltzTraP2, band interpolation and Boltzmann transport, 2 runs (10 atoms): 3 s (2 bands, 20 irreducible k-points) and 4 s (4 bands, 45 irreducible k-points) on 4 vCPUs (AMD EPYC).", "Together these used 13 vCPU-minutes."]}}